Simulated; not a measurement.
{"formula": "Cs4AgAu3", "space_group": "Pmm2", "property": "plasma frequency and Fermi velocity", "method": {"name": "r²SCAN", "program": "The DFT code and BoltzTraP2 26.3.1", "known_error": "In our tests on 28 metals, its plasma frequencies missed the measured ones by 13% in the median and were mostly too high, most of all in the magnets Fe and FeSn, at 1.7 and 2.6 times the measured."}, "notes": ["BoltzTraP2 interpolated the bands from 5282 irreducible k-points. The sums over the Fermi surface are at 300 K, without spin–orbit coupling. The plasma frequency is Drude's, unscreened. All electrons are taken to have one mean free path λ, which isn't calculated. Correlations that make electrons heavier are left out."], "caution": "Some of these results are doubtful; see the notes after them.", "values": {"plasma_frequency_eV": 0.45, "rms_fermi_velocity_1e5_m_per_s": 2.9, "resistivity_times_mean_free_path_1e-16_ohm_m2": 740, "lowest_plasma_frequency_eV": 0.37, "highest_plasma_frequency_eV": 0.53, "resistivity_times_mean_free_path_along_best_axis_1e-16_ohm_m2": 637, "resistivity_times_mean_free_path_along_worst_axis_1e-16_ohm_m2": 907}, "structure": {"cell": {"a": 5.016, "b": 5.118, "c": 12.789}, "sites": [["Cs", "1a", 0, 0, 0], ["Cs", "1b", 0, 0.5, 0.4869], ["Cs", "1c", 0.5, 0, 0.2764], ["Cs", "1d", 0.5, 0.5, 0.7791], ["Ag", "1a", 0, 0, 0.6842], ["Au", "1b", 0, 0.5, 0.1968], ["Au", "1c", 0.5, 0, 0.5785], ["Au", "1d", 0.5, 0.5, 0.0776]], "relaxed_in": "r²SCAN", "starting_structure": "a calculated one from the Alexandria database"}, "ground_state": {"method": "r²SCAN", "program": "dft", "energy_above_hull_meV_per_atom": 18, "magnetic_order": "none"}, "notes_on_the_results": {"notes": ["The plasma frequency is 0.53 eV along a, 0.44 along c and 0.37 along b, with a root mean square of 0.45. On their own k-mesh, these sums have 0.038 states per eV and atom at the Fermi level.", "The resistivity times λ is 637 × 10⁻¹⁶ Ω m² along a, 724 along c and 907 along b, with a harmonic mean of 740.", "In this method it has few carriers, whose number rests on a slight overlap of the bands, so these figures are only rough.", "The remaining notes are on the crystal's structure and ground state.", "The ground state's bands, in r²SCAN, touch or overlap only slightly, and that functional can close a real gap."]}, "run_times": {"this_property": ["r²SCAN single point with band energies (8 atoms, 128 k-points, bands at 54 k-points): 69 s on 4 vCPUs (Intel Xeon).", "r²SCAN single point with band energies, 14 runs (8 atoms, 128 k-points): from 19 s (bands at 125 k-points) to 2.9 min (bands at 1,321 k-points) on 16 vCPUs (Intel Xeon), summing to 15 min.", "BoltzTraP2, band interpolation and Boltzmann transport, 5 runs (8 atoms): from 2 s (3 bands, 54 irreducible k-points) to 18 s (4 bands, 1,937 irreducible k-points) on 4 vCPUs (AMD EPYC), summing to 29 s.", "BoltzTraP2, band interpolation and Boltzmann transport (8 atoms, 4 bands, 5,282 irreducible k-points): 1.8 min on 32 vCPUs (AMD EPYC).", "Together these used 5.1 vCPU-hours."]}}